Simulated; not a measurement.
{"formula": "SrAg3Ti4O12", "space_group": "Im-3", "property": "magnetic ground state among collinear orders", "method": {"name": "r²SCAN", "program": "dft", "known_error": "On insulators without a U in our tests, it told rightly whether a magnet has a net moment or is an antiferromagnet in 124 of 135, missed measured ordered moments by 0.4 μB on average, and gave an order to 9 of 22 that really have none. Its competing phases and elements may have used any of our builds. Put on one zero, their energies agreed within 0.13 meV per atom in nine of ten, but about one magnetic run in fifty ended in another state."}, "notes": ["The moments are spins alone, and a site's is that within a sphere whose radius is about 0.4 of its atom's shortest bond."], "caution": "Some of these results are doubtful; see the notes after them.", "values": {"magnetic_order": "antiferromagnetic", "kind_of_order_is_decided_in_this_method": true, "net_moment_μB_per_formula_unit": 0.0, "site_moments_μB": {"Ag": [0.43, -0.43], "O": [0.11, -0.11]}, "list_of_orders": [{"order": "the ground state's order (spins opposed in all of the Ag–Ag pairs at 3.81 Å)", "energy_meV_per_magnetic_atom": -14.0}, {"order": "spins opposed in 1/3 of the Ag–Ag pairs at 3.81 Å", "energy_meV_per_magnetic_atom": -8.8}, {"order": "parallel spins", "energy_meV_per_magnetic_atom": 0}, {"order": "spins opposed in 2/3 of the Ag–Ag pairs at 3.81 Å", "energy_meV_per_magnetic_atom": 8.9}]}, "structure": {"cell": {"a": 7.615}, "sites": [["Ag", "6b", 0, 0.5, 0.5], ["Sr", "2a", 0, 0, 0], ["Ti", "8c", 0.25, 0.25, 0.25], ["O", "24g", 0, 0.1943, 0.2906]], "relaxed_in": "r²SCAN", "starting_structure": "a calculated one from the Open Quantum Materials Database"}, "ground_state": {"method": "r²SCAN", "program": "dft", "energy_above_hull_meV_per_atom": 26}, "notes_on_the_results": {"notes": ["By their coarse meshes of k-points, the list's energies can be several meV off.", "Spins are opposed in all of the Ag–Ag pairs at 3.81 Å and in none at 5.38 Å. The spins form alternating (111) layers, 2.2 Å apart.", "This is the lowest state found from nine collinear starts. The list's distances and energies, per Ag, are from rougher runs with fewer k-points, on the structure relaxed from parallel spins. With the full k-points, and relaxed only where that promised a gain, this state lies 13.9 meV per Ag below parallel spins. Relaxing this order promised next to no gain, so its structure is the one to which the parallel start relaxed. The list leaves out the state without moments, which lies at +94. In the list, the states at 0 and +8.9 are metals.", "Without a U, the gap in r²SCAN of a compound with moments on an open d shell can be several times too narrow."]}}